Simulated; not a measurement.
{"formula": "GeSi", "space_group": "Pmma", "property": "quasiparticle band gap", "method": {"name": "G₀W₀ from r²SCAN, without phonons or spin–orbit coupling, but for the values that name the coupling", "program": "dft", "known_error": "In our tests on 44 semiconductors without heavy atoms, none an oxide, G₀W₀ from r²SCAN missed the measured band gap by 0.15 eV on average, and was more often too wide."}, "notes": ["For the gap with spin–orbit coupling, each band edge is moved as the coupling moves it in r²SCAN.", "The DFT code gives the quasiparticle levels, and our own scripts extrapolate them in plane waves and k-points and interpolate them onto a denser mesh of k-points.", "Coordinates of k are in the reciprocal axes of the conventional cell."], "caution": "Some of these results are doubtful; see the notes after them.", "structure": {"cell": {"a": 3.922, "b": 3.927, "c": 5.549}, "sites": [["Ge", "2e", 0.25, 0, 0.1306], ["Si", "2f", 0.25, 0.5, 0.38]], "relaxed_in": "r²SCAN", "starting_structure": "a calculated one from the Alexandria database"}, "values": {"band_gap_eV": 1.04, "gap_type": "indirect", "valence_top_at": "Γ", "conduction_bottom_at": "near k = (0.47, 0.5, 0)", "least_direct_gap_eV": 1.28, "least_direct_gap_at": "Γ", "numerical_error_eV": 0.06, "quasiparticle_weight_at_valence_top": 0.78, "quasiparticle_weight_at_conduction_bottom": 0.79, "gap_between_the_same_states_in_r²SCAN_eV": 0.57, "gap_between_the_same_states_with_bare_exchange_eV": 5.3, "band_gap_with_spin_orbit_eV": 1.0, "least_direct_gap_with_spin_orbit_eV": 1.24}, "measured": ["Measured on Si0.5Ge0.5 (alloy, amorphous): optical gap 1.43 eV (film, hydrogenated a-Si,Ge:H, about 50 at.% Ge, magnetron sputtered, Tauc plot).", "Measured on Si0.5Ge0.5 (alloy, amorphous): optical gap 1.45 eV (film, hydrogenated a-Si,Ge:H, about 50 at.% Ge, glow discharge, Tauc plot)."], "ground_state": {"method": "r²SCAN", "program": "dft", "energy_above_hull_meV_per_atom": 10, "band_gap_eV": 0.57, "magnetic_order": "none"}, "notes_on_the_results": {"notes": ["Those differ slightly, which adds to the error of any difference between the runs, and can by itself fail a check.", "On 108 k-points, with the screening and the empty bands cut off at 100 eV, G₀W₀'s gap is an unconverged 0.86 eV. Extrapolating the mesh, from 64 and 108 points, changes that by +0.02 eV. Extrapolating the basis, by runs with harder PAW files and cutoffs of up to 400 eV on a coarser mesh, and by a remainder that is fitted to higher cutoffs in small cells, changes it by +0.16 eV. An edge lies between the mesh's points, where the correction is interpolated. The numerical error is about ±0.06 eV, mostly from the basis."]}, "run_times": {"this_property": ["G₀W₀@r²SCAN quasiparticle energies with their ground state, 3 runs (4 atoms, 212 bands, 100 eV screening cutoff): from 5 s (4 k-points) to 26 s (108 k-points) on 4 vCPUs (AMD EPYC), summing to 45 s.", "G₀W₀@r²SCAN quasiparticle energies with their ground state, 3 runs (4 atoms, 4 k-points): from 20 s (429 bands, 165 eV screening cutoff) to 6.6 min (1,570 bands, 400 eV screening cutoff) on 4 vCPUs (AMD EPYC), summing to 8.2 min.", "r²SCAN single point with band energies, 2 runs (4 atoms, 240 k-points): 5 s (bands at 2 k-points) and 6 s (bands at 41 k-points) on 4 vCPUs (AMD EPYC).", "r²SCAN+SOC single point with band energies (4 atoms, 200 k-points, with a search for the band edges over many further k-points): 6 s on 16 vCPUs (AMD EPYC).", "Together these used 38 vCPU-minutes."]}}